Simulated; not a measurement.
{"formula": "C10H8ClNO", "space_group": "P-1", "property": "effective masses", "method": {"name": "r²SCAN+rVV10 without spin–orbit coupling or phonons, as the bare bands' conductivity masses, averaged over each edge's carriers at 300 K", "program": "The DFT code and BoltzTraP2 26.3.1"}, "notes": ["A carrier's mass is the harmonic mean over directions.", "The distance to the next band is the least at one k-point, among the states within 0.1 eV of the edge.", "Coordinates of k are in the reciprocal axes of the conventional cell.", "The remaining notes are on the crystal's structure and ground state.", "In a crystal of molecules, the gap in r²SCAN+rVV10 was typically 35 to 45% narrower than by G₀W₀ in our tests."], "values": {"electron_mass_mₑ": 7.4, "electron_masses_by_direction_mₑ": {"at 11° from [101]": 4.2, "at 25° from [1−1−1]": 9.1, "at 15° from [11−1]": 18}, "electron_density_of_states_mass_mₑ": 9.1, "effective_density_of_conduction_states_at_300_K_per_cm3": 6.8e+20, "conduction_bottom_at": "near k = (0.05, 0.15, −0.22)", "distance_to_the_next_conduction_band_eV": 0.0, "hole_mass_mₑ": 8.4, "hole_masses_by_direction_mₑ": {"at 5° from b": 3.7, "at 14° from the normal to the ab plane": 18, "at 22° from a": 34}, "hole_density_of_states_mass_mₑ": 10, "effective_density_of_valence_states_at_300_K_per_cm3": 8.4e+20, "valence_top_at": "near k = (−0.17, 0.5, 0.29)", "distance_to_the_next_valence_band_eV": 0.18}, "structure": {"cell": {"a": 6.99, "b": 7.09, "c": 9.05, "alpha": 93.13, "beta": 106.74, "gamma": 109.88}, "sites": [["C", "2i", 0.0232, 0.2955, 0.3319], ["C", "2i", 0.0398, 0.2233, 0.6253], ["C", "2i", 0.0624, 0.1892, 0.7806], ["C", "2i", 0.1597, 0.8012, 0.4856], ["C", "2i", 0.1723, 0.7624, 0.6343], ["C", "2i", 0.2251, 0.284, 0.5768], ["C", "2i", 0.2617, 0.218, 0.8838], ["C", "2i", 0.3806, 0.7854, 0.7569], ["C", "2i", 0.4274, 0.3111, 0.6842], ["C", "2i", 0.445, 0.2804, 0.8354], ["H", "2i", 0.0807, 0.8622, 0.1847], ["H", "2i", 0.2772, 0.1916, 1.0028], ["H", "2i", 0.305, 0.8543, 0.4536], ["H", "2i", 0.3686, 0.6383, 0.7943], ["H", "2i", 0.4026, 0.889, 0.8601], ["H", "2i", 0.3983, 0.6958, 0.082], ["H", "2i", 0.4022, 0.2372, 0.3375], ["H", "2i", 0.4332, 0.6389, 0.3544], ["O", "2i", 0.4386, 0.1315, 0.2916], ["N", "2i", 0.211, 0.3166, 0.4275], ["Cl", "2i", 0.0154, 0.3416, 0.1427]], "relaxed_in": "r²SCAN+rVV10", "starting_structure": "a measured one from the Crystallography Open Database"}, "ground_state": {"method": "r²SCAN+rVV10", "program": "dft", "energy_above_hull_meV_per_atom": 257, "magnetic_order": "none"}, "notes_on_the_results": {"on_the_method": {"known_error": "We have no test on crystals of molecules or on bands as narrow as its electrons' and holes', whose masses depend strongly on the functional, and whose real carriers often hop as small polarons."}}, "run_times": {"this_property": ["r²SCAN+rVV10 single point with band energies, 6 runs (42 atoms, 24 k-points): from 8 s (bands at 2 k-points) to 27 s (bands at 320 k-points) on 16 vCPUs, summing to 1.9 min.", "BoltzTraP2, band interpolation and Boltzmann transport (42 atoms, 5 bands, 594 irreducible k-points): 5 s on 4 vCPUs (AMD EPYC).", "Together these used 31 vCPU-minutes."]}}